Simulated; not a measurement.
{"material": "P-3m1 Co₂AlSi₂(0001) on Fm-3m Co₂FeAl(111)", "family": "joints between two conductors", "design": {"substrate": "Co2FeAl", "film": "Co2AlSi2", "fit": 1}, "method": "One abrupt interface between two stoichiometric slabs in vacuum, at 0 K, with the film strained to the substrate. Indices are on the axes of each space group's standard setting. Each crystal was relaxed beforehand in r²SCAN+rVV10 in VASP. The learned potential PET-MAD ranked its faces and endings, and with D3 chose the arrangement, and but for magnetic metals and some other magnets set the film's thinning and inner displacements and each slab's far face, which DFT holds as they are. r²SCAN+rVV10 in our DFT code (PAW, 480 eV, dipole correction) relaxed up to 6 Å on each side of the interface, and the same atoms of each slab alone, for up to three pairs of endings. The values are those of the pair with the highest work of separation less the cost of its two cuts, which is the potential's less what the bare slabs gain in DFT.", "check_against_measurements": {"summary": "The works were compared with published values for 30 pairs. The 6 pairs of solid elements, whose values rest on estimated surface energies, were 0.27 J/m² off (root mean square), but the 24 of a metal on a carbide, nitride or boride, mostly measured as liquid drops and then raised by 28% (the median by which the solid metals' calculated surface energies exceed their liquids' measured surface tensions), were 1.3 J/m² too high on average, and their differences hardly beat predicting none (1.15 against 1.26 J/m²). The work functions of 41 faces, nearly all of elements, were 0.31 eV off, and 0.11 eV too low on average. Works between other compounds, and the distance, are unchecked. About a fifth of the library was added after this comparison: most of its magnets, ordered alloys and semimetals, every crystal of over 24 atoms, and those with Pr, Nd or a noble gas.", "properties": {"work of separation": {"bar": "missed, with an error in a change of 1.18 J/m², against a bar of 0.45 and 1.44 for predicting no change", "least_change_taken_as_resolved": "1.45 J/m²"}, "contact potential": {"bar": "missed, with an error in a change of 0.41 eV, against a bar of 0.30 and 0.82 for predicting no change", "least_change_taken_as_resolved": "0.45 eV"}}}, "warnings": ["Nothing tests how far the two crystals would react in time, or whether this interface could be grown. Other faces, endings or oxygen contents can give very different values."], "substrate": {"formula": "Co2FeAl", "space_group": "Fm-3m", "lattice_lengths_A": [5.644, 5.644, 5.644], "face": "(111)", "cells_in_the_ending": 1, "outer_planes_before_relaxing": "Co, Fe at 0.8 Å, Co at 1.6 Å, Al at 2.4 Å", "on_the_relaxed_bare_face": "each element's outermost atom lies at a depth of 0.0 Å for Co, 0.8 Å for Fe and 2.4 Å for Al", "bare_work_function_eV": 4.06}, "film": {"formula": "Co2AlSi2", "space_group": "P-3m1", "lattice_lengths_A": [3.884, 3.884, 4.58], "face": "(0001)", "cells_in_the_ending": 1, "outer_planes_before_relaxing": "Si, Co at 0.9 Å, Al at 1.6 Å, Co at 2.3 Å", "on_the_relaxed_bare_face": "each element's outermost atom lies at a depth of 0.0 Å for Si, 0.8 Å for Co and 1.4 Å for Al", "note": "The lattice lengths are the unstrained crystal's, and the bare levels the strained film's.", "bare_work_function_eV": 5.21}, "fit": "1 cell of Co₂AlSi₂(0001) on 1 of Co₂FeAl(111), with [2-1-10] along [10-1], in 13.8 Å² and 31 atoms; the film is strained by +2.8% and +2.8% in the plane and −1.0% along its normal", "values": {"work_of_separation_J_per_m2": 6.27, "shortest_distance_across_A": 2.33, "contact_potential_eV": 1.15}, "standard_errors": {"work_of_separation_J_per_m2": 0.81, "contact_potential_eV": 0.11, "shortest_distance_across_A": 0.08}, "definitions": {"work_of_separation_J_per_m2": "The energy to part the interface into two relaxed slabs, with the film still strained.", "shortest_distance_across_A": "The shortest distance between an atom of the substrate and one of the film.", "contact_potential_eV": "The film's work function less the substrate's, on the bare faces that join.", "standard_errors": "Rough allowances for tied endings, a field in a slab, charge in r²SCAN's bands or a semimetal's gap on the k-mesh. They aren't statistical, and leave out the method's own error."}, "search": ["the learned potential PET-MAD, with D3's dispersion, relaxed 48 placings of 3 pairs of endings, and has a work of separation of 6.14 J/m² for this one", "Co₂FeAl ends, before relaxing and in one cell of its face, in Co, Fe at 0.8 Å, Co at 1.6 Å, Al at 2.4 Å", "Co₂AlSi₂ ends, before relaxing and in one cell of its face, in Si, Co at 0.9 Å, Al at 1.6 Å, Co at 2.3 Å", "the potential has no spin, and was given Ni in place of Co and Cr in place of Fe", "in the search, ferromagnetic Co₂FeAl kept its bulk's structure throughout"], "other_endings": ["in the same DFT with Co₂FeAl ending in Fe, Co at 0.8 Å, Al at 1.6 Å, Co at 2.4 Å, which ranks 1.83 J/m² behind: contact potential +0.93 eV and work of separation 4.65 J/m², with a bare work function of 4.28 eV for Co₂FeAl and Si–Fe nearest across (its joined cell's furthest atom, of Al, moved 0.12 Å)", "another pair of endings ties with the first, in this ranking or in the potential's alone, so its values could have come first"], "bonding": "shortest distance across 2.33 Å (Si–Co, the film's atom first); contacts within 1.17 times their covalent radii and 0.7 Å of both atoms' shortest: Si–Co 29.0 per nm² at 2.33–2.42 Å, Co–Fe 7.3 per nm² at 2.43 Å, Al–Co 7.3 per nm² at 2.45 Å, Co–Co 21.8 per nm² at 2.78 Å, Si–Fe 21.8 per nm² at 2.80 Å", "structure": {"cell_A": [[3.991, 0.0, 0.0], [-1.995, 3.456, 0.0], [0.0, 0.0, 38.4]], "symbols": "Al Co Fe Co Al Co Fe Co Al Co Fe Co Al Co Fe Co Si Co Al Co Si Si Co Al Co Si Si Co Al Co Si", "substrate_atoms": 16, "positions_from_the_learned_potential_A": [[2.0, 1.15, 6.68], [0.0, 2.3, 7.5], [0.0, 0.0, 8.31], [2.0, 1.15, 9.12], [0.0, 2.3, 9.94], [0.0, 0.0, 10.75], [2.0, 1.15, 11.57], [0.0, 2.3, 12.38], [0.0, 0.0, 13.2], [2.0, 1.15, 14.01], [-0.0, 2.3, 14.83], [0.0, 0.0, 15.64], [2.0, 1.15, 16.46], [-0.0, 2.3, 17.27], [0.0, 0.0, 18.09], [2.0, 1.15, 18.9], [3.98, 0.01, 31.72], [-0.01, 2.31, 30.98], [1.99, 1.16, 30.35], [3.98, 0.01, 29.47], [-0.01, 2.31, 28.69], [3.98, 0.01, 27.26], [-0.01, 2.31, 26.42], [1.99, 1.16, 25.7], [3.98, 0.0, 24.98], [-0.01, 2.31, 24.15], [3.98, 0.01, 22.76], [-0.01, 2.31, 21.91], [1.99, 1.16, 21.35], [3.98, 0.0, 20.44], [-0.0, 2.31, 19.58]], "relaxed_positions_A": [[2.0, 1.15, 6.68], [0.0, 2.3, 7.5], [0.0, 0.0, 8.31], [2.0, 1.15, 9.12], [0.0, 2.3, 9.94], [0.0, 0.0, 10.75], [2.0, 1.15, 11.57], [0.0, 2.3, 12.38], [0.0, 0.0, 13.2], [2.0, 1.15, 14.01], [-0.0, 2.3, 14.82], [-0.0, 0.0, 15.64], [1.99, 1.15, 16.45], [-0.0, 2.3, 17.32], [-0.0, 0.0, 18.06], [1.99, 1.15, 18.92], [3.99, 0.01, 31.79], [-0.0, 2.31, 31.05], [1.99, 1.16, 30.42], [3.99, 0.01, 29.54], [-0.0, 2.31, 28.76], [3.98, 0.0, 27.33], [-0.0, 2.31, 26.49], [1.99, 1.15, 25.77], [3.99, 0.0, 25.05], [-0.0, 2.3, 24.21], [3.99, 0.0, 22.81], [-0.0, 2.31, 21.97], [1.99, 1.15, 21.37], [3.99, 0.0, 20.49], [-0.0, 2.31, 19.65]], "largest_force_eV_per_A": 0.043}, "run_times": ["structure search with the learned potential PET-MAD and D3 (31 atoms): 95 s on 16 vCPUs (Intel Xeon).", "r²SCAN+rVV10 relaxation of a slab in our DFT code, 5 runs (15 to 31 atoms): 31 to 587 s each on 16 vCPUs (AMD EPYC, Intel Xeon).", "r²SCAN+rVV10 single point of a slab in our DFT code, 5 runs (15 to 31 atoms): 20 to 251 s each on 16 vCPUs (AMD EPYC, Intel Xeon)."]}